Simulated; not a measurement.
{"formula": "Ho3CuSnS7", "space_group": "P6_3", "property": "electronic permittivity and Born charges", "method": {"name": "HSE06 perturbation theory, with the ions held, on the structure from r²SCAN", "program": "our DFT code", "known_error": "In our tests of HSE06 on 19 crystals without moments, the electronic permittivity was typically 2% from the measured one, and at worst 35% too low, but no tested crystal had 4f in the core."}, "notes": ["The indices and the reflectance, at normal incidence, hold well below the gap and above the vibrations, and the polarisability is by Clausius and Mossotti's relation. A single permittivity is a mean over directions, and the single index and the reflectance follow from the mean electronic permittivity. The principal indices are listed lowest first, and the birefringence is their spread.", "Tensors have x along a and y in the plane of a and b, and a Born tensor is that of the atom at its site's listed position, with a row for each direction of the field. An element's sites are numbered in the structure's order.", "The structure's stability wasn't tested in HSE06.", "The values leave out spin–orbit coupling.", "The remaining notes are on the crystal's structure and ground state.", "Ho is calculated as trivalent, with its 4f electrons held in the core, so their moment and levels are left out. Its PAW file is pslibrary's, regenerated with an added f projector that was set by agreement with VASP.", "r²SCAN puts Cu's and Ag's filled d levels too high, so such a compound's gap is typically 0.6 to 1.1 eV too narrow, and can close.", "The ground state's values with spin–orbit coupling are our DFT code's without it, plus the changes that VASP finds in r²SCAN, since our DFT code can't add it with our PAW files that hold 4f electrons in the core."], "caution": "Some of these results are doubtful; see the notes after them.", "values": {"electronic_permittivity": 6.7, "refractive_index": 2.59, "principal_refractive_indices": [2.585, 2.59, 2.59], "birefringence": 0.005, "reflectance_below_the_gap": 0.196, "electronic_polarisability_Å3_per_formula_unit": 39.5, "electronic_permittivity_tensor": [[6.71, 0, 0], [0, 6.71, 0], [0, 0, 6.68]], "born_charges_e": [{"site": "Ho", "mean": 4.01, "tensor": [[3.52, -0.07, 0.19], [0.04, 4.75, 0.36], [0.09, -0.23, 3.76]]}, {"site": "Cu", "mean": 0.31, "tensor": [[0.35, -0.03, 0], [0.03, 0.35, 0], [0, 0, 0.24]]}, {"site": "Sn", "mean": 3.4, "tensor": [[3.3, 0.09, 0], [-0.09, 3.3, 0], [0, 0, 3.59]]}, {"site": "S1", "mean": -2.22, "tensor": [[-2.11, -0.06, 0], [0.06, -2.11, 0], [0, 0, -2.44]]}, {"site": "S2", "mean": -2.21, "tensor": [[-2.37, 0.16, 0.11], [0.17, -2.27, -0.08], [0.41, 0, -1.99]]}, {"site": "S3", "mean": -2.29, "tensor": [[-2.88, -0.02, 0.11], [-0.14, -1.77, -0.34], [0.1, -0.22, -2.23]]}]}, "structure": {"cell": {"a": 9.67, "c": 6.24}, "sites": [["Ho", "6c", 0.1542, 0.3603, 0], ["Cu", "2a", 0, 0, 0.1189], ["Sn", "2b", "1/3", "2/3", 0.4354], ["S", "2b", "1/3", "2/3", 0.8172], ["S", "6c", 0.082, 0.5599, 0.2533], ["S", "6c", 0.1178, 0.2621, 0.5842]], "relaxed_in": "r²SCAN", "starting_structure": "a calculated one from the Materials Project"}, "ground_state": {"method": "r²SCAN", "program": "our DFT code", "energy_above_hull_meV_per_atom": 21, "magnetic_order_without_4f_moments": "none"}, "notes_on_the_results": {"notes": ["The field's k-mesh was a little too coarse. So HSE06's response is corrected by two thirds of the change that r²SCAN shows from that mesh to a converged one, since HSE06's electronic permittivity changed by about that share in our tests. Uncorrected, the mean electronic permittivity is 6.56."]}, "run_times": {"this_property": ["Our DFT code, HSE06 single point (24 atoms, 12 k-points): 2.8 min on 16 vCPUs (Intel Xeon).", "Our DFT code, HSE06 DFPT permittivity and Born charges with their ground state (24 atoms, 12 k-points): 20 min on 32 vCPUs (Intel Xeon).", "Our DFT code, r²SCAN DFPT permittivity and Born charges with their ground state, 2 runs (24 atoms): 58 s (12 k-points) and 11 min (45 k-points, 288-point k-mesh for the field's response in a reduced basis) on 16 vCPUs.", "Together these used 15 vCPU-hours."]}}